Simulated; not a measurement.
{"formula": "Ta3Ge", "space_group": "I-4", "property": "Bader charges", "method": {"name": "r²SCAN, with Bader's analysis of the density", "program": "our DFT code", "known_error": "In our tests on over 100 crystals, our DFT code's and VASP's mean charges of an element differed by 0.01 e in the median, and by about 0.3 e at most, in perchlorates, where our DFT code's match a calculation with all the electrons."}, "notes": ["Sites are numbered by element in the order of the structure's list, and are given only where an element's atoms differ by 0.05 e or more.", "A Bader charge is not an oxidation state: in a salt it's usually smaller, and in an alloy it also counts how the atoms share the space.", "Our own script averages the atoms' charges, and gives any maximum of the density on a bond between two like atoms of a non-metal or metalloid to those atoms.", "Electrons between the atoms, as in an electride, count as an atom's unless the density has a maximum there.", "The values leave out spin–orbit coupling.", "The remaining notes are on the crystal's structure and ground state.", "A real form can lie above another if it is made at high pressure or temperature. DFT can also misrank two forms, as r²SCAN puts rutile above anatase, and hcp Co above bcc."], "values": {"mean_charges_e": {"Ta": 0.5, "Ge": -1.51}, "charges_of_unlike_sites_e": {"Ta1": 0.66, "Ta2": 0.45, "Ta3": 0.4}, "mean_basin_volumes_Å3": {"Ta": 16.9, "Ge": 18.5}}, "structure": {"cell": {"a": 10.353, "c": 5.158}, "sites": [["Ta", "8g", 0.0153, 0.1442, 0.2404], ["Ta", "8g", 0.084, 0.5986, 0.0206], ["Ta", "8g", 0.1893, 0.7151, 0.4904], ["Ge", "8g", 0.0271, 0.2093, 0.7366]], "relaxed_in": "r²SCAN", "starting_structure": "a calculated one from the Materials Project"}, "ground_state": {"method": "r²SCAN", "program": "our DFT code", "energy_above_hull_meV_per_atom": 19, "magnetic_order": "none"}, "notes_on_the_results": {"notes": ["The remaining notes are on the crystal's structure and ground state.", "The crystal lies 19 meV per atom above another structure of this formula, one from the Materials Project in space group P4_2/n."]}, "run_times": {"this_property": ["Our DFT code, r²SCAN single point with Bader charges (16 atoms, 320 k-points): 22 s on 16 vCPUs (AMD EPYC)."]}}